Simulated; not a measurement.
{"formula": "Y5Ag3", "space_group": "P4/mmm", "property": "altermagnetism and spin splitting", "method": {"name": "r²SCAN", "program": "dft", "known_error": "Its classing of a given order agreed with a second analysis for all 137 antiferromagnets in our tests, so it is as sure as the calculated order and structure."}, "notes": ["These values belong to the calculated collinear order, which may well not be the real one, and another order would have others.", "The remaining notes are on the crystal's structure and ground state.", "r²SCAN can give a metal moments that are too large, or that the real one lacks, and can choose the wrong order."], "caution": "The crystal's structure or ground state is in some doubt; see the notes after the results.", "structure": {"cell": {"a": 3.631, "c": 15.963}, "sites": [["Y", "1a", 0, 0, 0], ["Y", "2g", 0, 0, 0.2265], ["Y", "2h", 0.5, 0.5, 0.3865], ["Ag", "1b", 0, 0, 0.5], ["Ag", "2h", 0.5, 0.5, 0.1156]], "relaxed_in": "r²SCAN", "starting_structure": "a calculated one from the Alexandria database"}, "values": {"is_altermagnet": false, "largest_spin_moment_within_a_sphere_μB": 0.28}, "ground_state": {"method": "r²SCAN", "program": "dft", "energy_above_hull_meV_per_atom": 20, "magnetic_order": "antiferromagnetic", "kind_of_order_is_decided_in_this_method": false}, "notes_on_the_results": {"notes": ["In the calculated order, spins are parallel out to 6.69 Å, and opposed in all of the Y2–Y2 pairs at 7.23 Å and in none at 7.26 Å. An element's sites are numbered as they come in the structure. The real crystal's pattern can be another.", "It isn't an altermagnet, since a translation takes one spin's atoms to the other's, which makes the two spins' bands the same at every k-point. None of the orders that were searched is one.", "The remaining notes are on the crystal's structure and ground state.", "The magnetic order is undecided, since the lowest states are too close to rank with confidence."]}}